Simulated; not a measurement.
{"formula": "ZnAlF6", "space_group": "R-3", "property": "plasma frequency and Fermi velocity", "method": {"name": "r²SCAN", "program": "The DFT code and BoltzTraP2 26.3.1", "known_error": "In our tests on 28 metals, its plasma frequencies missed the measured ones by 13% in the median and were mostly too high, most of all in the magnets Fe and FeSn, at 1.7 and 2.6 times the measured."}, "notes": ["BoltzTraP2 interpolated the bands from 1150 irreducible k-points. The sums over the Fermi surface are at 300 K, without spin–orbit coupling. The plasma frequency is Drude's, unscreened. All electrons are taken to have one mean free path λ, which isn't calculated. Correlations that make electrons heavier are left out.", "These are the figures of the magnetic order that is given, and can change much with that order.", "The remaining notes are on the crystal's structure and ground state.", "Without a U, r²SCAN can turn an insulating oxide or halide with moments into a metal.", "r²SCAN can give a metal moments that are too large, or that the real one lacks, and can choose the wrong order."], "caution": "The crystal's structure or ground state is in some doubt; see the notes after the results.", "values": {"plasma_frequency_eV": 0.8, "rms_fermi_velocity_1e5_m_per_s": 0.49, "resistivity_times_mean_free_path_1e-16_ohm_m2": 42.6, "lowest_plasma_frequency_eV": 0.73, "highest_plasma_frequency_eV": 0.83, "resistivity_times_mean_free_path_along_best_axis_1e-16_ohm_m2": 40.8, "resistivity_times_mean_free_path_along_worst_axis_1e-16_ohm_m2": 46.9, "spin_polarisation_of_current_percent": -100}, "structure": {"cell": {"a": 4.836, "c": 13.038}, "sites": [["Zn", "3a", 0, 0, 0], ["Al", "3b", 0, 0, 0.5], ["F", "18f", 0.015, 0.3772, 0.2463]], "relaxed_in": "r²SCAN", "starting_structure": "a calculated one from the Alexandria database"}, "ground_state": {"method": "r²SCAN", "program": "dft", "energy_above_hull_meV_per_atom": 101, "magnetic_order": "ferromagnetic"}, "notes_on_the_results": {"notes": ["The plasma frequency is 0.83 eV in the ab plane and 0.73 along c, with a root mean square of 0.80.", "The resistivity times λ is 40.8 × 10⁻¹⁶ Ω m² in the ab plane and 46.9 along c, with a harmonic mean of 42.6.", "The mean plasma frequency is 0.00 eV for the majority spin and 0.80 eV for the minority spin, which add in squares. In these sums the two spins have 0.00 and 1.11 states per eV and atom. With one relaxation time, the current's spin polarisation is 100%, in favour of the minority spin.", "The remaining notes are on the crystal's structure and ground state.", "The Zn ions lie on a symmetry axis and, by a rough count from the net moment, may have their d level partly filled. Uniform strains that split it led to no clearly lower state, but no run started from a Jahn–Teller distortion that alternates from ion to ion. So r²SCAN could have missed a gap that needs such a distortion, or an order of the orbitals or charges."]}, "run_times": {"this_property": ["r²SCAN single point with band energies, 6 runs (8 atoms, 1,200 k-points, spin-polarised): from 9 s (bands at 320 k-points) to 18 s (bands at 575 k-points) on 16 vCPUs, summing to 75 s.", "BoltzTraP2, band interpolation and Boltzmann transport, 3 runs (8 atoms, 6 bands): from 5 s (172 irreducible k-points) to 9 s (1,150 irreducible k-points) on 4 vCPUs (AMD EPYC), summing to 19 s.", "Together these used 21 vCPU-minutes."]}}